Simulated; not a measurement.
{"formula": "Cu4Zn3Ga2", "space_group": "R-3m", "property": "Bader charges", "method": {"name": "r²SCAN, with Bader's analysis of the density", "program": "our DFT code", "known_error": "In our tests on over 100 crystals, our DFT code's and VASP's mean charges of an element differed by 0.01 e in the median, and by about 0.3 e at most, in perchlorates, where our DFT code's match a calculation with all the electrons."}, "notes": ["Sites are numbered by element in the order of the structure's list, and are given only where an element's atoms differ by 0.05 e or more.", "A Bader charge is not an oxidation state: in a salt it's usually smaller, and in an alloy it also counts how the atoms share the space.", "Our own script averages the atoms' charges, and gives any maximum of the density on a bond between two like atoms of a non-metal or metalloid to those atoms.", "Electrons between the atoms, as in an electride, count as an atom's unless the density has a maximum there."], "values": {"mean_charges_e": {"Cu": -0.24, "Zn": 0.19, "Ga": 0.2}, "charges_of_unlike_sites_e": {"Cu1": -0.31, "Cu2": -0.17}, "mean_basin_volumes_Å3": {"Cu": 13.1, "Zn": 12.7, "Ga": 16.1}}, "structure": {"cell": {"a": 4.111, "c": 25.119}, "sites": [["Cu", "6c", 0, 0, 0.0991], ["Cu", "6c", 0, 0, 0.295], ["Zn", "3a", 0, 0, 0], ["Zn", "6c", 0, 0, 0.3986], ["Ga", "6c", 0, 0, 0.1959]], "relaxed_in": "r²SCAN", "starting_structure": "a calculated one from the Alexandria database"}, "ground_state": {"method": "r²SCAN", "program": "our DFT code", "energy_above_hull_meV_per_atom": 23, "magnetic_order": "none"}, "run_times": {"this_property": ["Our DFT code, r²SCAN single point with Bader charges (9 atoms, 722 k-points): 34 s on 4 vCPUs (AMD EPYC)."]}}